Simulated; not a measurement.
{"material": "amorphous SiO₂/largely crystalline HfO₂ with an oxide layer of 50% Nb and 50% Y", "family": "dipole layers between amorphous silica and largely crystalline hafnia", "design": {"dopant": "Nb", "codopant": "Y", "share": 50}, "added_cations_1e14_per_cm2": {"Nb": 3.63, "Y": 3.63}, "method": "Learned potentials made this structure. NEP89 quenched the two films, and PET-MAD relaxed them, and then, with every mass set to 25 u, melted the middle of the stack at 5000 K, held it at 3200 K for 4.5 ps, cooled it to 1400 K in 9 ps and then to 100 K, and relaxed it. r²SCAN at 500 eV (PAW, Γ point, dipole correction) then relaxed it for up to 12 steps, towards 0.12 eV/Å. Atoms tagged 0 stayed where the potentials put them, and those tagged 2 moved as one body. The undoped stacks' and crystalline oxides' values were calculated beforehand in the DFT code, with the same PAW files. A threshold shift is the vacuum step of a blank, which is the same stack with a layer of HfO₂, less this stack's.", "check_against_measurements": "This method missed its check: for six elements, differences between mean shifts were 0.32 V off, where 0.25 was allowed and predicting no change gives 0.44. That supports a large change's direction, and not its size. The other quantities are unchecked. No measured shift was compared for Nb. Measured with Y alone, in other stacks: −0.14 V for 0.1 nm of its oxide, and −0.22 V for 0.7 nm (Zheng et al., IEEE Transactions on Electron Devices, 2022).", "limits": "There is no silicon channel, gate metal or fixed charge, and the layer was put at the interface by hand. The potentials have no explicit long-range electrostatics. PET-MAD's energies favour large dipoles more than r²SCAN's do, so it probably exaggerates differences between layers. The slab's free faces can set its gap. The melt's height is fixed by an assumed volume for each oxide, which the added thickness mostly repeats.", "note": "This is one small glass. Its step scatters from glass to glass by 0.6 to 1.2 V, depending on the layer, so only the mean of many is a prediction. A state's shares are as the DFT code divides it among the atoms, and another division would give other shares.", "zero_of_the_shifts": "The blank only adds HfO₂ to HfO₂, which should shift nothing, yet its vacuum step lies 0.26 ± 0.05 V from that of the stack with no layer, for an unknown cause. So the zero of these shifts is unsure by about that much, and those from the blank were mostly more negative than the measured ones. This layer's mean shift is negative from the blank and positive from the stack with no layer, so the calculation doesn't show which way it moves a threshold.", "threshold_shift_of_all_cells_V": {"mean": -0.158, "standard_error": 0.061, "cells": 126, "mean_from_the_stack_with_no_layer": 0.104}, "r2SCAN": {"vacuum_step_hafnia_less_silica_eV": -1.223, "slab_gap_eV": 3.172, "highest_filled_state_shares": {"O": 0.95, "Si": 0.0, "Hf": 0.05, "Y": 0.0, "Nb": 0.0}, "lowest_empty_state_shares": {"O": 0.34, "Si": 0.0, "Hf": 0.05, "Y": 0.02, "Nb": 0.6}, "threshold_shift_V": 0.197, "largest_force_left_eV_per_angstrom": 0.702, "dopants": {"Nb": {"effective_coordination_number": 4.51, "oxygen_bond_angstrom": 1.899, "share_of_its_oxygens_on_Si": 0.12, "share_of_its_oxygens_on_Hf": 0.53}, "Y": {"effective_coordination_number": 4.97, "oxygen_bond_angstrom": 2.252, "share_of_its_oxygens_on_Si": 0.28, "share_of_its_oxygens_on_Hf": 0.44}}, "Si_O_Si_bridges": 45, "oxygens_on_one_Si": 6, "O_O_bonds": 0}, "structure_from_the_learned_potentials": {"cell_angstrom": [10.5, 10.5, 29.0], "elements": "O Si O Si O O O O O O Si O Si O O O O Si O Si O O O Si O O Si O O O O Si Si Si O O Si O Si O O O O O O O Si Si Si O Si O Si Si O Si O O O O Si O Si Si O O O O O O Si O O Hf O O O O O O O Hf O O Hf O O Hf Hf Hf Hf O O O O O Hf O O O O O Hf O Hf Hf Hf O Hf O Hf Hf O O O Hf O Hf Hf O O O O Hf O O O O O O Hf O O Hf O O Hf O O Hf Hf O O O O Y O O Y O Y Nb O O Y Nb O O O Nb Nb O O O O O O O", "tags": "100011000101101101011011100110011111000111001110001001111000010000000100112112122211122211122211212112212121122112112112212212222112221121122211111111111111111111111111", "positions_angstrom": [[0.992, 3.128, 10.206], [8.499, 0.38, 6.226], [6.005, 5.307, 7.818], [9.253, 5.872, 6.761], [7.72, 2.168, 11.796], [6.889, 4.29, 12.658], [2.183, 1.842, 8.007], [8.112, 10.235, 7.669], [0.698, 2.908, 6.086], [6.384, 8.916, 9.194], [9.8, 2.844, 6.933], [0.158, 6.635, 10.248], [0.971, 1.914, 9.121], [5.594, 0.103, 7.2], [4.241, 5.095, 12.04], [8.924, 0.039, 11.181], [1.512, 9.627, 7.675], [6.49, 7.688, 10.288], [10.091, 1.973, 8.27], [9.388, 7.333, 9.526], [4.417, 4.138, 9.564], [7.318, 10.379, 5.214], [6.774, 0.86, 9.693], [4.184, 5.466, 10.473], [3.504, 9.807, 11.669], [7.854, 5.862, 5.928], [1.434, 7.113, 5.912], [8.364, 8.983, 13.753], [2.565, 8.468, 9.675], [1.994, 0.681, 5.646], [9.397, 4.352, 7.3], [6.912, 9.01, 13.096], [10.294, 9.971, 10.552], [0.258, 3.715, 11.548], [5.744, 8.893, 14.214], [5.244, 6.651, 10.101], [5.011, 2.874, 6.011], [5.503, 6.865, 5.711], [4.252, 7.87, 5.718], [7.969, 6.994, 10.222], [2.262, 7.342, 12.045], [0.807, 0.569, 9.962], [9.069, 6.907, 8.024], [4.816, 9.271, 5.003], [9.774, 8.895, 9.479], [2.667, 5.821, 10.028], [7.615, 3.74, 11.32], [2.5, 8.381, 8.067], [2.096, 2.129, 6.402], [8.59, 2.023, 6.204], [2.334, 8.85, 11.262], [5.71, 4.23, 5.43], [5.738, 3.947, 8.694], [1.499, 6.23, 11.049], [6.941, 3.813, 9.826], [7.46, 0.72, 11.175], [1.065, 5.04, 12.022], [1.685, 7.072, 7.531], [0.053, 6.23, 5.793], [9.991, 10.393, 5.92], [1.025, 9.971, 6.145], [9.209, 4.13, 11.233], [6.66, 10.376, 8.381], [6.28, 5.552, 6.217], [3.852, 8.416, 7.185], [5.303, 1.534, 5.129], [3.381, 3.003, 5.977], [5.571, 2.79, 7.556], [1.128, 8.597, 5.317], [4.593, 0.221, 15.834], [5.718, 0.02, 5.576], [2.946, 6.941, 5.226], [9.07, 3.01, 19.139], [1.223, 5.403, 17.084], [6.319, 9.216, 22.178], [4.414, 2.183, 12.397], [10.013, 1.603, 14.899], [6.316, 3.97, 22.179], [2.546, 10.276, 18.178], [8.069, 3.644, 23.99], [8.069, 8.895, 23.99], [4.567, 5.084, 22.472], [1.446, 7.19, 18.112], [1.026, 10.447, 20.343], [10.054, 1.533, 19.828], [9.818, 9.218, 22.174], [1.075, 1.201, 23.937], [8.067, 10.332, 22.464], [8.055, 4.388, 18.22], [2.785, 1.046, 19.807], [4.674, 4.118, 18.568], [9.821, 1.243, 21.983], [4.569, 1.201, 23.937], [2.815, 3.971, 22.18], [7.489, 1.005, 15.458], [0.964, 3.599, 16.116], [4.569, 10.331, 22.465], [4.631, 0.118, 20.368], [1.066, 3.641, 23.997], [0.789, 9.278, 11.62], [8.088, 5.7, 20.134], [6.318, 6.494, 21.988], [2.817, 7.747, 23.569], [6.519, 3.337, 19.182], [2.817, 2.494, 23.564], [3.065, 7.093, 14.43], [9.818, 2.497, 23.565], [9.415, 8.259, 18.962], [0.806, 9.132, 18.664], [1.063, 8.894, 23.991], [1.068, 5.082, 22.472], [10.041, 6.494, 19.862], [7.698, 8.991, 16.801], [2.82, 1.248, 21.977], [7.975, 0.375, 20.242], [2.613, 9.782, 16.118], [4.564, 3.642, 23.993], [6.022, 6.736, 19.883], [2.675, 6.596, 19.805], [9.821, 3.966, 22.178], [8.061, 1.204, 23.934], [1.063, 5.273, 20.363], [1.074, 6.454, 23.941], [1.067, 10.334, 22.464], [9.75, 0.163, 18.301], [2.822, 6.497, 21.985], [2.816, 9.222, 22.182], [9.817, 6.493, 21.987], [8.07, 6.453, 23.943], [0.694, 9.34, 16.451], [6.099, 1.46, 19.906], [6.316, 1.244, 21.978], [4.569, 8.891, 23.99], [6.319, 7.745, 23.569], [6.128, 5.759, 18.062], [6.88, 8.488, 19.476], [9.818, 7.75, 23.566], [4.551, 5.248, 20.351], [2.913, 5.1, 18.178], [6.316, 2.496, 23.562], [8.07, 5.083, 22.47], [4.568, 6.451, 23.947], [1.127, 7.891, 20.332], [4.211, 2.49, 19.652], [0.404, 2.785, 12.852], [9.239, 10.063, 15.424], [9.858, 5.487, 18.01], [5.78, 2.684, 14.638], [8.009, 2.903, 14.446], [6.52, 0.669, 18.045], [5.736, 7.538, 16.062], [1.192, 2.497, 14.657], [2.951, 3.623, 14.149], [4.776, 6.163, 14.723], [4.302, 0.124, 13.404], [4.612, 3.68, 13.343], [1.598, 6.247, 15.358], [6.476, 8.068, 11.858], [4.314, 7.661, 19.522], [5.833, 1.467, 16.329], [8.008, 9.585, 18.56], [6.564, 0.003, 12.355], [2.294, 1.042, 14.95], [4.802, 2.856, 17.024], [1.316, 2.327, 19.452], [3.687, 8.024, 16.268], [7.896, 3.835, 16.347], [2.785, 9.069, 14.188]]}, "structure_after_r2SCAN": {"cell_angstrom": [10.5, 10.5, 29.0], "elements": "O Si O Si O O O O O O Si O Si O O O O Si O Si O O O Si O O Si O O O O Si Si Si O O Si O Si O O O O O O O Si Si Si O Si O Si Si O Si O O O O Si O Si Si O O O O O O Si O O Hf O O O O O O O Hf O O Hf O O Hf Hf Hf Hf O O O O O Hf O O O O O Hf O Hf Hf Hf O Hf O Hf Hf O O O Hf O Hf Hf O O O O Hf O O O O O O Hf O O Hf O O Hf O O Hf Hf O O O O Y O O Y O Y Nb O O Y Nb O O O Nb Nb O O O O O O O", "tags": "100011000101101101011011100110011111000111001110001001111000010000000100112112122211122211122211212112212121122112112112212212222112221121122211111111111111111111111111", "positions_angstrom": [[1.178, 3.108, 10.118], [8.499, 0.38, 6.226], [6.005, 5.307, 7.818], [9.253, 5.872, 6.761], [7.488, 2.357, 11.772], [7.343, 4.723, 12.453], [2.183, 1.842, 8.007], [8.112, 10.235, 7.669], [0.698, 2.908, 6.086], [6.351, 8.942, 9.187], [9.8, 2.844, 6.933], [0.075, 6.707, 10.243], [0.983, 1.88, 9.094], [5.594, 0.103, 7.2], [4.119, 5.135, 11.988], [8.814, 0.23, 11.179], [1.512, 9.627, 7.675], [6.412, 7.726, 10.288], [10.091, 1.973, 8.27], [9.284, 7.372, 9.532], [4.407, 4.164, 9.552], [7.318, 10.379, 5.214], [6.732, 0.94, 9.621], [4.116, 5.503, 10.418], [3.362, 9.838, 11.57], [7.854, 5.862, 5.928], [1.434, 7.113, 5.912], [7.959, 9.297, 13.782], [2.48, 8.449, 9.663], [1.994, 0.681, 5.646], [9.397, 4.352, 7.3], [6.566, 9.232, 13.024], [10.137, 10.048, 10.552], [0.297, 3.659, 11.364], [5.298, 9.129, 14.03], [5.162, 6.697, 10.086], [5.011, 2.874, 6.011], [5.503, 6.865, 5.711], [4.252, 7.87, 5.718], [7.869, 6.994, 10.209], [2.098, 7.401, 12.018], [0.735, 0.556, 9.946], [9.069, 6.907, 8.024], [4.816, 9.271, 5.003], [9.576, 8.955, 9.514], [2.6, 5.866, 9.976], [7.746, 3.879, 11.174], [2.5, 8.381, 8.067], [2.096, 2.129, 6.402], [8.59, 2.023, 6.204], [2.171, 8.905, 11.2], [5.71, 4.23, 5.43], [5.738, 3.947, 8.694], [1.42, 6.261, 10.988], [6.962, 3.869, 9.746], [7.331, 0.89, 11.143], [1.034, 5.012, 11.908], [1.685, 7.072, 7.531], [0.053, 6.23, 5.793], [9.991, 10.393, 5.92], [1.025, 9.971, 6.145], [9.329, 3.988, 10.79], [6.66, 10.376, 8.381], [6.28, 5.552, 6.217], [3.852, 8.416, 7.185], [5.303, 1.534, 5.129], [3.381, 3.003, 5.977], [5.571, 2.79, 7.556], [1.128, 8.597, 5.317], [3.904, 0.731, 15.562], [5.718, 0.02, 5.576], [2.946, 6.941, 5.226], [8.095, 3.44, 18.867], [0.285, 5.902, 16.816], [5.357, 9.716, 21.887], [3.281, 2.368, 12.5], [9.216, 2.08, 14.614], [5.355, 4.469, 21.888], [1.74, 10.652, 18.023], [7.108, 4.143, 23.699], [7.107, 9.394, 23.7], [3.605, 5.583, 22.182], [0.534, 7.652, 17.866], [0.064, 10.926, 20.058], [9.119, 1.98, 19.512], [8.856, 9.717, 21.884], [0.114, 1.7, 23.647], [7.106, 10.832, 22.174], [7.128, 4.88, 18.022], [1.842, 1.526, 19.536], [3.753, 4.591, 18.2], [8.859, 1.742, 21.693], [3.608, 1.7, 23.646], [1.853, 4.47, 21.889], [6.744, 1.471, 15.246], [-0.15, 4.195, 15.814], [3.608, 10.831, 22.175], [3.697, 0.634, 20.102], [0.104, 4.141, 23.707], [0.625, 9.295, 11.585], [7.144, 6.176, 19.886], [5.356, 6.993, 21.697], [1.856, 8.247, 23.278], [5.555, 3.856, 18.98], [1.856, 2.994, 23.274], [2.379, 7.533, 14.335], [8.857, 2.996, 23.275], [8.519, 8.768, 18.739], [-0.07, 9.59, 18.403], [0.102, 9.394, 23.701], [0.106, 5.581, 22.181], [9.103, 6.988, 19.595], [6.838, 9.442, 16.579], [1.859, 1.747, 21.686], [7.049, 0.837, 19.969], [1.954, 10.197, 16.001], [3.602, 4.141, 23.702], [5.051, 7.202, 19.618], [1.75, 7.034, 19.53], [8.859, 4.466, 21.888], [7.099, 1.704, 23.644], [0.113, 5.747, 20.074], [0.112, 6.953, 23.65], [0.105, 10.833, 22.173], [8.835, 0.633, 17.928], [1.861, 6.997, 21.694], [1.855, 9.721, 21.892], [8.856, 6.992, 21.697], [7.108, 6.952, 23.652], [0.008, 9.74, 16.251], [5.157, 1.965, 19.637], [5.354, 1.743, 21.688], [3.608, 9.39, 23.7], [5.357, 8.244, 23.279], [5.225, 6.255, 17.779], [5.937, 8.93, 19.181], [8.857, 8.249, 23.276], [3.588, 5.694, 20.036], [1.982, 5.544, 17.859], [5.354, 2.995, 23.272], [7.108, 5.582, 22.179], [3.606, 6.95, 23.656], [0.218, 8.36, 20.069], [3.257, 2.913, 19.165], [0.299, 2.713, 12.637], [8.577, 10.58, 15.384], [8.891, 6.002, 17.754], [5.144, 3.122, 14.266], [7.42, 3.442, 14.275], [5.657, 1.16, 17.816], [5.096, 7.779, 15.894], [0.456, 2.91, 14.604], [2.129, 4.097, 14.304], [4.0, 6.476, 14.574], [3.951, 0.342, 13.258], [3.688, 3.892, 13.351], [0.808, 6.773, 15.149], [6.368, 8.178, 11.827], [3.369, 8.148, 19.318], [5.151, 1.974, 16.101], [7.09, 10.042, 18.32], [6.297, 0.185, 12.202], [1.403, 1.552, 15.342], [4.111, 3.453, 16.605], [0.36, 2.776, 19.105], [3.074, 8.444, 16.113], [6.938, 4.279, 16.179], [2.21, 9.568, 14.036]]}, "run_times": ["melt and quench of 2 cells with the learned potential PET-MAD, 64 runs (168 atoms): 2,430 to 6,181 s each on 4 vCPUs (AMD EPYC, Intel Xeon).", "r²SCAN relaxation, 128 runs (168 atoms): 105 to 1,023 s each on 16 vCPUs (AMD EPYC, Intel Xeon).", "HSE06 single point, 4 runs (168 atoms): 433 to 1,474 s each on 16 vCPUs (AMD EPYC, Intel Xeon)."]}